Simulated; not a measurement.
{"formula": "CsTlMgBr6", "space_group": "P312", "property": "Bader charges", "method": {"name": "r²SCAN+rVV10, with Bader's analysis of the density", "program": "our DFT code", "known_error": "In our tests on over 100 crystals, our DFT code's and VASP's mean charges of an element differed by 0.01 e in the median, and by about 0.3 e at most, in perchlorates, where our DFT code's match a calculation with all the electrons."}, "notes": ["A Bader charge is not an oxidation state: in a salt it's usually smaller, and in an alloy it also counts how the atoms share the space.", "Our own script averages the atoms' charges, and gives any maximum of the density on a bond between two like atoms of a non-metal or metalloid to those atoms.", "The values leave out spin–orbit coupling.", "The remaining notes are on the crystal's structure and ground state.", "The gap of a halide in r²SCAN+rVV10 is typically 25 to 35% too narrow, by our tests.", "With spin–orbit coupling a gap in r²SCAN+rVV10 is usually too narrow, so it needn't be nearer the real one than the gap without."], "structure": {"cell": {"a": 6.959, "c": 8.138}, "sites": [["Cs", "1a", 0, 0, 0], ["Tl", "1d", "1/3", "2/3", 0.5], ["Mg", "1f", "2/3", "1/3", 0.5], ["Br", "6l", 0.3705, 0.0101, 0.307]], "relaxed_in": "r²SCAN+rVV10", "starting_structure": "a calculated one from the Alexandria database"}, "values": {"mean_charges_e": {"Cs": 0.88, "Tl": 1.18, "Mg": 1.71, "Br": -0.63}, "mean_basin_volumes_Å3": {"Cs": 39.6, "Tl": 19.4, "Mg": 5.9, "Br": 39.8}}, "ground_state": {"method": "r²SCAN+rVV10", "program": "our DFT code", "energy_above_hull_meV_per_atom": 47, "magnetic_order": "none"}, "notes_on_the_results": {"notes": ["The basins leave out 11% of the cell, where the density is under 0.001 electrons per bohr³."]}, "run_times": {"this_property": ["Our DFT code, r²SCAN+rVV10 single point with Bader charges (9 atoms, 150 k-points): 40 s on 4 vCPUs (Intel Xeon)."]}}